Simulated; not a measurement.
{"formula": "Ca5Al5Bi", "space_group": "P-6m2", "property": "electric field gradients and quadrupole couplings", "method": {"name": "r²SCAN", "program": "dft", "known_error": "In our tests on 74 crystals, 83 quadrupole couplings of various elements lay typically 10% from the measured ones, and within 25% four times in five, though small ones can be far off."}, "notes": ["The gradients are for atoms at rest. Vzz is the tensor's principal value of largest size. A coupling is the size of eQVzz/h, for the isotope's tabulated quadrupole moment Q (Stone, IAEA, INDC(NDS)-0833, 2021, and for Bi arXiv:2503.19488). A site's number counts its element's sites in the structure's order. The gradients are calculated with harder PAW data than usual, which can change the gradients at elements other than Bi by about a tenth.", "Spin–orbit coupling is left out, which can move the gradients at and beside Bi. In our tests it moved some heavy elements' by next to nothing, and Bi's in Bi₂Se₃ by over half."], "structure": {"cell": {"a": 5.588, "c": 10.434}, "sites": [["Ca", "1a", 0, 0, 0], ["Ca", "2h", "1/3", "2/3", 0.3295], ["Ca", "2i", "2/3", "1/3", 0.2072], ["Al", "2g", 0, 0, 0.296], ["Al", "3k", 0.8286, 0.1714, 0.5], ["Bi", "1c", "1/3", "2/3", 0]], "relaxed_in": "r²SCAN", "starting_structure": "a calculated one, made by putting other elements into a structure from the Materials Project or the Crystallography Open Database and relaxing it with the learned potential PET-OMat"}, "values": {"sites": {"Ca1": {"Vzz_1e21_V_per_m2": -2.67, "asymmetry": 0.0, "isotope": "43Ca", "quadrupole_coupling_size_MHz": 2.63, "highest_NQR_line_MHz": 0.564}, "Ca2": {"Vzz_1e21_V_per_m2": 0.42, "asymmetry": 0.0, "isotope": "43Ca", "quadrupole_coupling_size_MHz": 0.419, "highest_NQR_line_MHz": 0.09}, "Ca3": {"Vzz_1e21_V_per_m2": 0.5, "asymmetry": 0.0, "isotope": "43Ca", "quadrupole_coupling_size_MHz": 0.49, "highest_NQR_line_MHz": 0.105}, "Al1": {"Vzz_1e21_V_per_m2": -0.62, "asymmetry": 0.0, "isotope": "27Al", "quadrupole_coupling_size_MHz": 2.21, "highest_NQR_line_MHz": 0.664}, "Al2": {"Vzz_1e21_V_per_m2": 0.5, "asymmetry": 0.42, "isotope": "27Al", "quadrupole_coupling_size_MHz": 1.76, "highest_NQR_line_MHz": 0.512}, "Bi": {"Vzz_1e21_V_per_m2": 1.02, "asymmetry": 0.0, "Vzz_axis": "along c (towards a neighbouring Ca)", "isotope": "209Bi", "quadrupole_coupling_size_MHz": 10.4, "highest_NQR_line_MHz": 1.74}}}, "ground_state": {"method": "r²SCAN", "program": "dft", "energy_above_hull_meV_per_atom": 29, "magnetic_order": "none"}, "notes_on_the_results": {"notes": ["By Löwdin's projections, Bi's p orbital along the axis of Vzz holds 1.32 electrons, and the two across it 1.37 each on average. These counts move charge from anions to cations, so they compare only between sites with like neighbours, and to about 0.03 electron. In our tests an imbalance of under 0.2 electron followed the gradient poorly.", "At Ca1, Ca2, Ca3, Al1 and Al2, a coarser mesh of k-points may change the gradient by up to a quarter, or by 0.04 × 10²¹ V/m² where it is small."]}, "run_times": {"this_property": ["r²SCAN single point with electric field gradients (11 atoms, 864 k-points, 800 eV cutoff): 33 s on 16 vCPUs (AMD EPYC).", "r²SCAN single point with electric field gradients (11 atoms, 405 k-points, 800 eV cutoff): 46 s on 4 vCPUs (AMD EPYC).", "r²SCAN single point (11 atoms, 405 k-points): 23 s on 4 vCPUs (AMD EPYC).", "Together these used 13 vCPU-minutes."]}}